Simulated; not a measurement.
{"title": "Surface group's replacement, on hydroxylated monoclinic ZrO₂(-111), with 4.5 bridging OH per nm²: MeSO₃H replaces a surface OH with O₃SMe, releasing H₂O", "sort": "surface group's replacement", "process": "Steps of this sort occur in a surface's treatment before or during atomic layer deposition. These molecules and this surface are one of many combinations that were calculated for comparison, and need not be a working process.", "equation": "OH* + MeSO₃H → O₃SMe* + H₂O", "notation": "A star marks what is bound to the surface.", "surface": "hydroxylated monoclinic ZrO₂(-111), with 4.5 bridging OH per nm²", "molecules": ["MeSO₃H, methanesulfonic acid", "H₂O, water"], "series": [{"series": "on several surfaces: MeSO₃H replaces a surface OH with O₃SMe, releasing H₂O", "what_changes": "the surface", "here": "hydroxylated monoclinic ZrO₂(-111), with 4.5 bridging OH per nm²"}, {"series": "on hydroxylated monoclinic ZrO₂(-111), with 4.5 bridging OH per nm²: HY replaces a surface OH with Y, releasing H₂O", "what_changes": "the molecule HY", "here": "MeSO₃H"}], "method": {"slab": "The slab was cut from the bulk crystal, with 3 trilayers, of which the lowest is held. Water was split on it, at places that were sought with the learned potential PET-MAD and ranked in r²SCAN+rVV10. Its back has the same ending, which is held too. The cell has r²SCAN+rVV10's own lattice constants. Every OH bridges two Zr, whereas half of those on the like face of HfO₂ are terminal, so the two differ in their sites as well as their cation. For this record DFT relaxed all but the 45 held atoms of the slab's 126 (Zr₃₆H₁₂O₇₈), in a periodic cell of 11.97 by 12.18 Å at 114° (1.33 nm²) that is 27.5 Å high.", "dft": "Plane-wave PAW DFT in our DFT code, with a cutoff of 540 eV (around which the plane waves fade out), the Γ point alone, Gaussian smearing of 0.01 eV and a dipole correction. Each gas is one molecule in a box, at the same cutoff. Structures were converged on r²SCAN+rVV10's own forces, to 0.03 eV/Å unless a doubt says otherwise, by our optimiser, in which a learned potential only chooses the next point. Each energy is then a single point with a search for lower electronic states, magnetic ones included. The values in HSE06-D3(BJ), rev-vdW-DF2, RPBE and ωB97M-V are such single points on r²SCAN+rVV10's structures, and not those methods' own minima or saddles. RPBE has no dispersion term, so can put a state that dispersion binds, as it does a large adsorbed molecule, far too high.", "search": "Paths were searched with the potential PET-MAD (PET-MAD-S 1.6, learned from r²SCAN without spin), with D3(BJ) added. From 8 choices of reacting atoms it relaxed 224 poses with the bonds half made, tried to climb from 32 of them to saddles, and drove the bonds from 20 other starts, and found 20 paths, repeats included. The choices were of these sorts: in place of an OH bonded to two Zr, with the molecule's hydrogen going straight to the OH; in place of an OH bonded to two Zr, with the acid's other oxygen binding. A second learned potential made 180 further searches for saddles and relaxed 200 poses of the adsorbed gas. One of the lowest paths was then tried in DFT. A lower path, or another reaction altogether, may exist. Any barrier between the gas and the path's start wasn't searched for in DFT.", "zero_point_terms": "They are harmonic, from the vibrations of 13 atoms at and around the reacting bonds, with all the others held. Each is for r²SCAN+rVV10's own states, and needn't suit a method whose value is between others."}, "known_errors": ["This sort of step hasn't been checked against measurements. Where 17 of our saddles' energies from the gas were set against experiments, mostly for small molecules on silicon and metals, r²SCAN+rVV10 was off by 0.38 eV on average (70% of their mean size), and too low in 16. On the same structures the error was 0.30 eV (55%) in rev-vdW-DF2, 0.28 eV (51%) in RPBE.", "In 97 random steps of this kind, searched with one potential, a second search with twice the tries found a path more than 0.1 eV lower, or one with no barrier, in 16, where barriers averaged 0.9 eV. Three slower ones hadn't ended, and neither search can find a mechanism that wasn't among its routes.", "On our structures, mostly of non-metals, VASP's single points repeated 133 of r²SCAN+rVV10's barriers to 0.008 eV on average (1% of their mean size), and 159 reaction energies to 0.012 eV (1%). A finer k-mesh moved such values by under 0.01 eV on average (under 1%), and by 0.17 eV at most.", "Energies are electronic ones, extrapolated to no smearing, with no zero-point, thermal or entropy terms and no spin–orbit coupling. They hold for this slab and coverage, and the slab's size wasn't varied for this case."], "doubts": ["Some of these results are doubtful; see the notes after them."], "reacting_bonds": {"site_and_mechanism": "in place of an OH bonded to two Zr, with the acid's other oxygen binding", "bonds_to_form": ["H135–O118", "Zr98–O129"], "bonds_to_break": ["O131–H135"], "bonds_free_to_break_or_stay": ["Zr98–O118", "Zr105–O118"]}, "outcome": "No barrier was found along this path. DFT followed it downhill to the reacted state. It starts 0.56 eV below the reactants apart, with the gas's nearest atom 2.4 Å from one of the surface's. The gas can also stay whole, as the adsorbed complex, and the barrier from that is unknown. The path's largest rise is from the path's end to the products apart.", "values": [{"quantity": "barrier from the path's start to its end"}, {"quantity": "largest rise"}, {"quantity": "adsorption energy", "definition": "The energy of the adsorbed complex less that of the reactants apart. It's negative where the gas binds. The value includes a change of the surface's own, in which Zr105–O118 parted. Only places near the reacting sites were searched.", "eV": {"r²SCAN+rVV10": -1.29, "HSE06-D3(BJ)": -1.43, "rev-vdW-DF2": -1.13, "RPBE": -0.38, "ωB97M-V": -1.24}, "agreement": "The slab's 4 methods with dispersion agree on the sign, and span 0.30 eV, or 23% of r²SCAN+rVV10's value. RPBE, without dispersion, has the same sign as r²SCAN+rVV10.", "zero_point_term_to_add_eV": {"r²SCAN+rVV10": -0.02}}, {"quantity": "reaction energy"}, {"quantity": "reaction energy before anything leaves"}, {"quantity": "desorption energy of what leaves"}], "notes": ["A separate search over sites and conformers found no product of this equation alone that lies more than 0.05 eV below this path's."], "states": {"about": "All of these are r²SCAN+rVV10's, unless a key names another method. An atom's number is its place in the cell, and a bonded neighbour is any atom within about 1.3 times the sum of the covalent radii, which at a saddle can be a mere contact. Energies count from the surface before the step, with any arriving gas far away. Stiff vibrations are the harmonic ones above 1300 cm⁻¹, of the atoms around the reacting bonds alone. A slab's gap and edges are those of the whole thin slab at its k-points, surface states and underside included, so they aren't the material's own. Where a molecule has no bound empty level, its LUMO is a state of its box. The dipole is the whole cell's, and is positive where its positive end is on top.", "in_order": [{"state": "the surface before the step", "is": "a minimum", "lengths_Å": {"Zr98–O118": 2.19, "Zr105–O118": 2.36}, "stiff_vibrations_per_cm": [3776], "bonded_neighbours_Å": {"Zr98": "O109 2.08, O94 2.15, O88 2.16, O118 2.19, O108 2.20, O85 2.21, O76 2.27", "Zr105": "O84 2.07, O85 2.14, O108 2.17, O112 2.18, O115 2.22, O110 2.27, O118 2.36", "O118": "H126 0.96, Zr98 2.19, Zr105 2.36"}, "bader_charges_e": {"Zr98": 2.67, "Zr105": 2.7, "O118": -1.26}, "gap_eV": {"r²SCAN+rVV10": 4.43, "HSE06-D3(BJ)": 5.56}, "band_edges_from_the_vacuum_eV": {"r²SCAN+rVV10": {"highest_filled": -6.52, "lowest_empty": -2.09}, "HSE06-D3(BJ)": {"highest_filled": -7.22, "lowest_empty": -1.67}}, "dipole_e_Å": 0.0}, {"state": "the arriving gas", "is": "a molecule of CH₄SO₃", "lengths_Å": {"O131–H135": 0.97}, "stiff_vibrations_per_cm": [1343, 1415, 1451, 1457, 3065, 3161, 3172, 3765], "bonded_neighbours_Å": {"O129": "S128 1.42", "O131": "H135 0.97, S128 1.61", "H135": "O131 0.97"}, "bader_charges_e": {"O129": -1.37, "O131": -1.24, "H135": 0.62}, "homo_lumo_gap_eV": {"r²SCAN+rVV10": 7.47, "HSE06-D3(BJ)": 8.05}}, {"state": "the adsorbed complex", "is": "a minimum off the path, the lowest that was found with the gas whole, which may lie at another site", "energy_eV": -1.29, "lengths_Å": {"O131–H135": 1.08, "O129–Zr105": 2.27, "H135–O115": 1.37}, "bonded_neighbours_Å": {"Zr105": "O84 2.05, O85 2.15, O108 2.16, O112 2.17, O110 2.17, O129 2.27, O115 2.34", "O115": "H121 0.97, Zr92 2.22, Zr105 2.34", "O129": "S128 1.48, Zr105 2.27", "O131": "H135 1.08, S128 1.54", "H135": "O131 1.08"}, "bader_charges_e": {"Zr105": 2.7, "O115": -1.27, "O129": -1.41, "O131": -1.35, "H135": 0.66, "sum over the atoms from the gas": -0.05}, "gap_eV": {"r²SCAN+rVV10": 4.34, "HSE06-D3(BJ)": 5.45}, "dipole_e_Å": -0.17, "other_bonds_since_the_reactants": "Zr105–O129 formed"}, {"state": "the path's start", "is": "no minimum, but the point from which DFT's free relaxation began, as the potential's search placed it", "energy_eV": -0.56, "lengths_Å": {"H135–O118": 2.37, "Zr98–O129": 4.15, "O131–H135": 0.97, "Zr98–O118": 2.24, "Zr105–O118": 2.43}}, {"state": "the path's end", "is": "a minimum", "energy_eV": -1.98, "lengths_Å": {"H135–O118": 0.99, "Zr98–O129": 2.13, "O131–H135": 1.74, "Zr98–O118": 4.01, "Zr105–O118": 2.32}, "bonded_neighbours_Å": {"Zr98": "O109 2.09, O88 2.11, O129 2.13, O94 2.14, O85 2.20, O108 2.21, O76 2.26", "Zr105": "O84 2.03, O110 2.16, O108 2.17, O85 2.19, O115 2.21, O112 2.24, O118 2.32", "O118": "H126 0.97, H135 0.99, Zr105 2.32", "O129": "S128 1.50, Zr98 2.13", "O131": "S128 1.45", "H135": "O118 0.99"}, "bader_charges_e": {"Zr98": 2.7, "Zr105": 2.71, "O118": -1.26, "O129": -1.43, "O131": -1.4, "H135": 0.65}, "gap_eV": {"r²SCAN+rVV10": 4.36, "HSE06-D3(BJ)": 5.48}, "dipole_e_Å": -0.47}, {"state": "the surface after the step", "is": "a minimum", "lengths_Å": {"Zr98–O129": 2.3}, "stiff_vibrations_per_cm": [1347, 1452, 1454, 3062, 3162, 3166], "bonded_neighbours_Å": {"Zr98": "O109 2.06, O88 2.11, O94 2.11, O108 2.19, O85 2.20, O76 2.22, O129 2.30", "Zr105": "O84 1.97, O85 2.16, O108 2.17, O112 2.17, O110 2.19, O115 2.20", "O129": "S128 1.49, Zr98 2.30", "O131": "S128 1.47, Zr100 2.35"}, "bader_charges_e": {"Zr98": 2.68, "Zr105": 2.67, "O129": -1.42, "O131": -1.42}, "gap_eV": {"r²SCAN+rVV10": 4.33, "HSE06-D3(BJ)": 5.44}, "band_edges_from_the_vacuum_eV": {"r²SCAN+rVV10": {"highest_filled": -6.05, "lowest_empty": -1.72}, "HSE06-D3(BJ)": {"highest_filled": -6.74, "lowest_empty": -1.3}}, "dipole_e_Å": 0.29, "other_bonds_since_the_reactants": "Zr100–O131 and Zr104–O130 formed"}, {"state": "the leaving gas", "is": "a molecule of H₂O", "lengths_Å": {"H135–O118": 0.96}, "stiff_vibrations_per_cm": [1642, 3811, 3914], "bonded_neighbours_Å": {"O118": "H135 0.96, H126 0.96", "H135": "O118 0.96"}, "bader_charges_e": {"O118": -1.13, "H135": 0.57}, "homo_lumo_gap_eV": {"r²SCAN+rVV10": 7.22, "HSE06-D3(BJ)": 7.97}}]}, "structures": {"about": "Positions in Å of the reacting groups and the atoms that hold them, with the vacuum along +z. The slab is periodic in its plane, so two bonded atoms may be printed a cell apart. The minima and saddles are r²SCAN+rVV10's.", "the path's start": "O76 -4.00 9.40 12.13; O84 0.45 10.24 13.20; O85 -2.31 11.06 13.42; O88 -3.19 7.46 13.70; O94 -4.70 11.29 14.30; Zr98 -3.53 9.49 14.37; Zr105 -0.67 10.95 14.79; O108 -1.46 8.93 14.83; O109 -5.46 8.90 14.86; O110 0.87 12.60 14.88; O112 -1.66 12.87 15.12; O115 1.07 9.98 15.78; O118 -2.66 10.55 16.13; H126 -3.12 11.34 16.42; C127 -0.87 7.75 19.74; S128 -2.57 7.97 19.29; O129 -2.77 7.52 17.94; O130 -3.39 7.48 20.35; O131 -2.71 9.56 19.32; H132 -0.24 8.19 18.97; H133 -0.70 6.68 19.82; H134 -0.72 8.24 20.70; H135 -2.60 9.91 18.42", "the path's end": "O76 -4.00 9.40 12.09; O84 0.49 10.24 13.18; O85 -2.36 11.04 13.50; O88 -3.19 7.46 13.67; O94 -4.70 11.25 14.46; Zr98 -3.60 9.42 14.31; Zr105 -0.57 10.97 14.76; O108 -1.50 9.02 14.87; O109 -5.59 8.84 14.52; O110 0.86 12.60 14.84; O112 -1.69 12.88 15.14; O115 1.12 9.92 15.72; O118 -1.17 11.15 17.00; H126 -1.61 12.01 16.96; C127 -1.87 7.60 17.60; S128 -3.29 8.65 17.78; O129 -3.64 9.18 16.43; O130 -4.36 7.81 18.27; O131 -2.85 9.75 18.63; H132 -1.05 8.18 17.16; H133 -2.14 6.73 16.99; H134 -1.60 7.27 18.60; H135 -1.71 10.60 17.63"}, "notes_on_the_results": {"doubts": ["The old group bridged, but at the path's end O129 has no bond to Zr105. "]}, "run_times": ["search for the step's paths with the learned potential PET-MAD and D3(BJ) (135 atoms): 4,361 s on 16 vCPUs (AMD EPYC).", "first guesses at the step's saddles with the learned potential PET-MAD and D3(BJ) (135 atoms): 476 s on 16 vCPUs (AMD EPYC).", "searches for saddles and their ends with a learned potential, and not DFT, 3 runs (135 atoms): 29 to 126 s each on one shared H100.", "turning groups about their bonds, with no energies: 3 s on 4 vCPUs (AMD EPYC).", "relaxations with a learned potential, and not DFT, 2 runs (132 to 135 atoms): 44 s each on one shared H100.", "checks of the proposed structures with the learned potential PET-MAD and D3(BJ), 2 runs (135 atoms): 66 to 241 s each on 8 vCPUs (AMD EPYC).", "r²SCAN+rVV10 relaxation in our DFT code, with the learned potential PET-MAD choosing the steps, 12 runs (126 to 135 atoms): 38 to 970 s each on 16 vCPUs (AMD EPYC, Intel Xeon).", "r²SCAN+rVV10 single point in our DFT code, with a search for lower electronic states, 14 runs (126 to 135 atoms): 76 to 231 s each on 16 vCPUs (AMD EPYC, AMD EPYC 9755, Intel Xeon).", "r²SCAN+rVV10 relaxation of a molecule in our DFT code, with the learned potential PET-MAD choosing the steps, 2 runs (3 to 9 atoms): 22 to 24 s each on 8 vCPUs (AMD EPYC).", "r²SCAN+rVV10 single point of a molecule in our DFT code, with a search for lower electronic states, 2 runs (3 to 9 atoms): 18 to 28 s each on 8 vCPUs (AMD EPYC).", "r²SCAN+rVV10 search for saddles and their ends in our DFT code, with the learned potential PET-MAD choosing the steps (135 atoms): 376 s on 16 vCPUs (Intel Xeon 6975P-C).", "search for the lowest product with the learned potential PET-MAD and D3(BJ) (135 atoms): 625 s on 16 vCPUs (AMD EPYC).", "rev-vdW-DF2 single point of a molecule in our DFT code, with a search for lower electronic states, 2 runs (3 to 9 atoms): 10 to 15 s each on 8 vCPUs (AMD EPYC).", "RPBE single point of a molecule in our DFT code, with a search for lower electronic states, 2 runs (3 to 9 atoms): 6 to 9 s each on 8 vCPUs (AMD EPYC).", "HSE06-D3(BJ) single point of a molecule in our DFT code, with a search for lower electronic states, 2 runs (3 to 9 atoms): 11 to 21 s each on 8 vCPUs (AMD EPYC).", "ωB97M-V single point of a molecule in our DFT code, with a search for lower electronic states, 2 runs (3 to 9 atoms): 31 to 55 s each on 8 vCPUs (AMD EPYC).", "rev-vdW-DF2 single point in our DFT code, with a search for lower electronic states (126 atoms): 55 s on 16 vCPUs (AMD EPYC).", "RPBE single point in our DFT code, with a search for lower electronic states (126 atoms): 30 s on 16 vCPUs (AMD EPYC).", "HSE06-D3(BJ) single point in our DFT code, with a search for lower electronic states (126 atoms): 22 s on one H200.", "ωB97M-V single point in our DFT code, with a search for lower electronic states (126 atoms): 45 s on one H200.", "rev-vdW-DF2 single points on 3 structures in our DFT code, with a search for lower electronic states (135 atoms): 139 s on 16 vCPUs (AMD EPYC).", "RPBE single points on 3 structures in our DFT code, with a search for lower electronic states (135 atoms): 173 s on 16 vCPUs (AMD EPYC).", "HSE06-D3(BJ) single points on 3 structures in our DFT code, with a search for lower electronic states (135 atoms): 1,659 s on 16 vCPUs (Intel Xeon 6975P-C).", "ωB97M-V single points on 3 structures in our DFT code, with a search for lower electronic states (135 atoms): 4,660 s on 16 vCPUs (AMD EPYC).", "r²SCAN+rVV10 force constants by finite differences in our DFT code, 4 runs (126 to 135 atoms): 178 to 1,353 s each on 16 vCPUs (AMD EPYC, Intel Xeon).", "r²SCAN+rVV10 force constants by finite differences in our DFT code, 2 runs (3 to 9 atoms): 33 to 185 s each on 8 vCPUs (AMD EPYC)."]}